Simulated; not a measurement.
{"formula": "Y6NiSe5", "space_group": "C2/m", "property": "magnetic ground state among collinear orders", "method": {"name": "r²SCAN", "program": "dft", "known_error": "On metals of V to Ni other than oxides and halides in our tests, it told rightly whether a magnet has a net moment or is an antiferromagnet in 82 of 96, made strong magnets' net moments 14% too large on average, and gave moments to 13 of 22 that have no magnetic order. Its competing phases and elements may have used any of our builds. Put on one zero, their energies agreed within 0.13 meV per atom in nine of ten, but about one magnetic run in fifty ended in another state."}, "structure": {"cell": {"a": 7.091, "b": 12.255, "c": 7.069, "beta": 109.63}, "sites": [["Y", "4i", 0.2298, 0, 0.7636], ["Y", "8j", 0.2304, 0.154, 0.2324], ["Ni", "2a", 0, 0, 0], ["Se", "2d", 0, 0.5, 0.5], ["Se", "4g", 0, 0.3344, 0], ["Se", "4h", 0, 0.1767, 0.5]], "relaxed_in": "r²SCAN", "starting_structure": "a calculated one from the Alexandria database"}, "values": {"magnetic_order": "none", "kind_of_order_is_decided_in_this_method": true, "net_moment_μB_per_formula_unit": 0.0}, "ground_state": {"method": "r²SCAN", "program": "dft", "energy_above_hull_meV_per_atom": 0}, "notes_on_the_results": {"notes": ["No lower state came from starting with parallel spins."]}}